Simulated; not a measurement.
{"formula": "Zr2CoIrSb2", "space_group": "Pm", "property": "Mössbauer parameters", "of": {"nucleus": "121Sb"}, "method": {"name": "r²SCAN", "program": "dft", "known_error": "In our tests its isomer shifts missed 16 measured ones by 0.5 mm/s on average, and its quadrupole couplings missed 83 measured ones of various elements, three of them Sb's, by 10% in the median."}, "notes": ["The parameters are for atoms at rest. Velocities are for the γ ray of 37.13 keV. The coupling is eQVzz, for the ground level's tabulated quadrupole moment Q of −543 mb (Stone, IAEA, INDC(NDS)-0833, 2021). A site's number counts its element's sites in the structure's order.", "The isomer shift is against InSb, from the density at the nucleus by a straight line that is fitted to the measured shifts of 16 sites. In our tests that line put InSb itself at +0.47 mm/s, and not at zero. How well it ranks similar crystals hasn't been tested.", "Spin–orbit coupling is left out, which can move the gradients at and beside Ir and Sb. In our tests it moved some heavy elements' by next to nothing, and Bi's in Bi₂Se₃ by over half.", "Where the asymmetry is near 1, the signs and Vzz's axis say little.", "The remaining notes are on the crystal's structure and ground state.", "r²SCAN puts the magnetic metals Cr, Fe and Co too low in energy beside many of their compounds, so one that has been made can seem unstable, most of all where that element is among its competing phases.", "With spin–orbit coupling a gap in r²SCAN is usually too narrow, so it needn't be nearer the real one than the gap without."], "caution": "The crystal's structure or ground state is in some doubt; see the notes after the results.", "values": {"sites": {"Sb1": {"isomer_shift_mm_per_s": 2.71, "quadrupole_coupling_mm_per_s": 0.22, "Vzz_1e21_V_per_m2": -0.5, "asymmetry": 0.91, "Vzz_axis": "at 33° to its shortest bond (to Co)"}, "Sb2": {"isomer_shift_mm_per_s": 2.72, "quadrupole_coupling_mm_per_s": -0.78, "Vzz_1e21_V_per_m2": 1.77, "asymmetry": 0.75, "Vzz_axis": "towards a neighbouring Ir"}, "Sb3": {"isomer_shift_mm_per_s": 2.74, "quadrupole_coupling_mm_per_s": 1.54, "Vzz_1e21_V_per_m2": -3.51, "asymmetry": 0.44, "Vzz_axis": "at 18° to its shortest bond (to Co)"}, "Sb4": {"isomer_shift_mm_per_s": 2.73, "quadrupole_coupling_mm_per_s": -0.74, "Vzz_1e21_V_per_m2": 1.68, "asymmetry": 0.9, "Vzz_axis": "along b"}, "Sb5": {"isomer_shift_mm_per_s": 2.75, "quadrupole_coupling_mm_per_s": 1.32, "Vzz_1e21_V_per_m2": -3.02, "asymmetry": 0.72, "Vzz_axis": "towards a neighbouring Co"}, "Sb6": {"isomer_shift_mm_per_s": 2.73, "quadrupole_coupling_mm_per_s": 0.69, "Vzz_1e21_V_per_m2": -1.57, "asymmetry": 0.72, "Vzz_axis": "along b"}, "Sb7": {"isomer_shift_mm_per_s": 2.7, "quadrupole_coupling_mm_per_s": -0.67, "Vzz_1e21_V_per_m2": 1.52, "asymmetry": 0.14, "Vzz_axis": "at 83° to its shortest bond (to Ir)"}, "Sb8": {"isomer_shift_mm_per_s": 2.72, "quadrupole_coupling_mm_per_s": -1.24, "Vzz_1e21_V_per_m2": 2.83, "asymmetry": 0.32, "Vzz_axis": "towards a neighbouring Ir"}}, "mean_isomer_shift_mm_per_s": 2.72}, "structure": {"cell": {"a": 7.61, "b": 4.386, "c": 14.544, "beta": 99.89}, "sites": [["Zr", "1a", 0, 0, 0], ["Zr", "1a", 0.2426, 0, 0.7509], ["Zr", "1a", 0.4919, 0, 0.5027], ["Zr", "1a", 0.7466, 0, 0.2433], ["Zr", "1b", 0.0054, 0.5, 0.5039], ["Zr", "1b", 0.2457, 0.5, 0.2436], ["Zr", "1b", 0.5006, 0.5, 0.0037], ["Zr", "1b", 0.758, 0.5, 0.7553], ["Co", "1a", 0.1856, 0, 0.5651], ["Co", "1a", 0.6871, 0, 0.0613], ["Co", "1a", 0.939, 0, 0.8159], ["Co", "1b", 0.1857, 0.5, 0.0607], ["Ir", "1a", 0.4341, 0, 0.3103], ["Ir", "1b", 0.4372, 0.5, 0.815], ["Ir", "1b", 0.6871, 0.5, 0.5656], ["Ir", "1b", 0.9358, 0.5, 0.3109], ["Sb", "1a", 0.1236, 0, 0.3795], ["Sb", "1a", 0.371, 0, 0.1189], ["Sb", "1a", 0.6331, 0, 0.8792], ["Sb", "1a", 0.8817, 0, 0.63], ["Sb", "1b", 0.1198, 0.5, 0.8786], ["Sb", "1b", 0.3669, 0.5, 0.6257], ["Sb", "1b", 0.6237, 0.5, 0.3756], ["Sb", "1b", 0.873, 0.5, 0.1188]], "relaxed_in": "r²SCAN", "starting_structure": "a calculated one from the Open Quantum Materials Database"}, "ground_state": {"method": "r²SCAN", "program": "dft", "energy_above_hull_meV_per_atom": 19, "magnetic_order": "none"}, "notes_on_the_results": {"notes": ["By Löwdin's projections, Sb3's valence shell holds 1.51 s and 3.70 p electrons, of which the p orbital along the axis of Vzz holds 1.25 electrons, and the two across it 1.22 each on average; Sb5's valence shell holds 1.51 s and 3.74 p electrons, of which the p orbital along the axis of Vzz holds 1.26 electrons, and the two across it 1.24 each on average; Sb8's valence shell holds 1.51 s and 3.75 p electrons, of which the p orbital along the axis of Vzz holds 1.23 electrons, and the two across it 1.26 each on average. These counts move charge from anions to cations, so they compare only between sites with like neighbours, and to about 0.03 electron. In our tests an imbalance of under 0.2 electron followed the gradient poorly. In a few test crystals an s electron was worth about −19 mm/s of shift, and a p electron +1.", "The remaining notes are on the crystal's structure and ground state.", "The ground state's band edges weren't searched for again with spin–orbit coupling, so its gap with that may be too wide.", "Without spin–orbit coupling, a narrow gap in r²SCAN of a compound of Sb, Te, Hg or Tl can be too wide as well as too narrow."]}, "run_times": {"this_property": ["r²SCAN single point with electric field gradients (24 atoms, 80 k-points): 45 s on 16 vCPUs (AMD EPYC).", "r²SCAN single point (24 atoms, 80 k-points): 62 s on 16 vCPUs (AMD EPYC).", "Together these used 29 vCPU-minutes."]}}